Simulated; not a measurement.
{"property": "how strain changes a point defect's energies", "host": "L1₂ Al3Sc", "formula": "Al3Sc", "defect": "Zr on a site of Al", "symbol": "Zr_Al", "method": "Plane-wave PAW DFT in our DFT code, in a supercell of 108 sites with 6×6×6 k-points, Methfessel–Paxton smearing of 0.2 eV and the defect's own symmetry, at 0 K and without vibrations, dispersion or spin–orbit coupling. It started on that site and was rattled and relaxed, and no other site was searched. PBEsol relaxed the atoms to 0.005 eV/Å without strain, and to 0.01 at each strain of the series. r²SCAN and RPBE each moved the atoms again, without strain. Each method has its own lattice and elastic constants, and its cutoff's middle is 390 eV in PBEsol, 450 eV in r²SCAN and 390 eV in RPBE. Each relaxed cell was searched for lower electronic states of that symmetry. A strained one starts from the unstrained structure and magnetic order, so another form may come lower under strain. Dipoles come from the stress less the perfect supercell's, averaged over the defect's own symmetry.", "known_error": "On about 4×4×4 k-points the main method (PBEsol, or RPBE in Fe, Co and Ni) missed 63 measured volumes of solutes and vacancies in elemental metals by just over 25% of their mean size on average, with every clear sign right, which narrowly fails a mark that was set beforehand. It was worst in iron and for both vacancies that were checked, whose contractions came out about twice the measured ones. No compound was checked. The series' departures from straight lines depend on the k-mesh, and are unsure.", "definitions": "Strain and stress are positive in tension. The conventional cell's a lies along x and its b in the plane of x and y, and tensors are listed as xx, yy, zz, yz, xz and xy. The elastic dipole is minus the formation energy's slope in the strain, with the atoms' chemical potentials fixed. The relaxation volume is that energy's slope in the pressure, where 1 Å³ is 6.24 meV/GPa. It's the crystal's change of volume at a fixed number of sites. An atom's listed neighbours are only its nearest, and may leave out bonds that are over about a tenth longer. Under biaxial strain the crystal is a film on the named plane with a free face, and under uniaxial stress a bar along the named direction with free sides, both by linear elasticity. Slopes are for the printed orientation under each equivalent plane or direction. The series takes at each sign the one that lowers the energy most, as if the defect could turn.", "notes": [], "host_crystal": {"space_group": "Pm-3m", "a_b_c_Å": {"PBEsol": [4.071, 4.071, 4.071], "r²SCAN": [4.086, 4.086, 4.086], "RPBE": [4.138, 4.138, 4.138]}, "volume_per_atom_Å3": {"PBEsol": 16.87, "r²SCAN": 17.06, "RPBE": 17.71}, "bulk_modulus_GPa": {"PBEsol": 92, "r²SCAN": 94, "RPBE": 83}, "elastic_constants_in_PBEsol_GPa": {"C11": 192, "C12": 42, "C44": 78}}, "structure_in_PBEsol": {"point_group_within_0.04_Å": "4/mmm", "in_words": "One Zr has 8 Al at 2.87 Å and 4 Sc at 2.97 Å, and lies on a site of Al, which in the perfect crystal has 12 neighbours at a mean 2.88 Å.", "nearest_atoms_Å": ["Zr 0.00 0.00 0.00", "Al 2.03 -2.03 0.00", "Al 2.03 0.00 -2.03", "Al 2.03 0.00 2.03", "Al -2.03 -2.03 0.00", "Al -2.03 0.00 -2.03", "Al 2.03 2.03 0.00", "Al -2.03 0.00 2.03", "Al -2.03 2.03 0.00", "Sc 0.00 -2.10 -2.10", "Sc 0.00 -2.10 2.10", "Sc 0.00 2.10 -2.10", "Sc 0.00 2.10 2.10"]}, "Bader_charges_and_volumes_in_PBEsol": "Zr +0.34 e and 18.6 Å³; the perfect host's Al -0.36 e and 18.4 Å³; the perfect host's Sc +1.09 e and 12.2 Å³", "elastic_dipole_eV": {"PBEsol": [9.5, 6.2, 6.2, 0.0, 0.0, 0.0], "r²SCAN": [10.0, 7.0, 7.0, 0.0, 0.0, 0.0], "RPBE": [9.3, 6.2, 6.2, 0.0, 0.0, 0.0]}, "relaxation_volume_Å3": {"PBEsol": 12.8, "r²SCAN": 13.6, "RPBE": 14.1}, "slopes_of_the_formation_energy": {"meV_per_%_of_biaxial_strain": {"(0 0 1), (0 1 0)": {"PBEsol": -130, "r²SCAN": -141, "RPBE": -129}, "(1 0 0)": {"PBEsol": -83, "r²SCAN": -98, "RPBE": -85}}, "meV_per_%_of_strain_under_uniaxial_stress": {"[1 0 0]": {"PBEsol": -73, "r²SCAN": -76, "RPBE": -71}, "[0 1 0], [0 0 1]": {"PBEsol": -34, "r²SCAN": -41, "RPBE": -35}}}, "agreement_of_the_methods": "Each of the defect's volumes and slopes has 3 methods. Of the 5 that aren't close to zero, they agree on every sign, and their range is a median 9% of the largest size. With PBEsol in VASP at 600 eV, on the same lattice, elastic constants and k-points, the relaxation volume of the defect is 12.7 Å³ against 12.8, which differs by 0% of the host's volume per atom. Its dipole's components change by up to 0.0 eV and its principal values by 0.0, of at most 9.5.", "series_in_PBEsol": {"hydrostatic_pressure": {"volume_change_%": [-1.5, 0.0, 1.5], "pressure_GPa": [1.42, 0.0, -1.33], "defect": {"change_in_formation_energy_meV": [112, 0, -108], "mean_distance_from_Zr_to_its_8_nearest_Al_Å": [2.861, 2.871, 2.881]}}, "biaxial_strain_on_(0 0 1)_unless_another_is_named": {"strain_%": [-2.0, -1.0, 0.0, 1.0, 2.0], "stress_GPa": [-4.75, -2.26, 0.0, 2.05, 3.88], "volume_change_per_unit_strain": 1.56, "defect": {"plane": ["(1 0 0)", "(1 0 0)", null, "(0 0 1)", "(0 0 1)"], "change_in_formation_energy_meV": [149, 79, 0, -135, -277], "mean_distance_from_Zr_to_its_8_nearest_Al_Å": [2.856, 2.864, 2.871, 2.884, 2.897]}}, "uniaxial_stress_along_[1 0 0]_unless_another_is_named": {"strain_%": [-1.0, 0.0, 1.0], "stress_GPa": [-1.79, 0.0, 1.74], "volume_change_per_unit_strain": 0.64, "defect": {"direction": ["[0 1 0]", null, "[1 0 0]"], "change_in_formation_energy_meV": [30, 0, -77], "mean_distance_from_Zr_to_its_8_nearest_Al_Å": [2.868, 2.871, 2.879]}}}, "run_times": ["PBEsol relaxation, in our DFT code (108 atoms): 27 s on 32 vCPUs (Intel Xeon).", "PBEsol relaxation and search for lower states of the perfect supercell, in our DFT code (108 atoms): 32 s on 32 vCPUs (AMD EPYC).", "PBEsol relaxation and search for lower states, in our DFT code (108 atoms): 146 s on 32 vCPUs (Intel Xeon).", "PBEsol relaxations and searches for lower states under strain of the perfect supercell, in our DFT code, 5 runs (108 atoms): 64 to 221 s each on 32 vCPUs (AMD EPYC).", "PBEsol relaxations and searches for lower states under strain, in our DFT code, 3 runs (108 atoms): 379 to 581 s each on 32 vCPUs (AMD EPYC, Intel Xeon).", "r²SCAN relaxation and search for lower states of the perfect supercell, in our DFT code (108 atoms): 53 s on 32 vCPUs (AMD EPYC).", "r²SCAN relaxation and search for lower states, in our DFT code (108 atoms): 453 s on 32 vCPUs (Intel Xeon).", "RPBE relaxation and search for lower states of the perfect supercell, in our DFT code (108 atoms): 46 s on 32 vCPUs (AMD EPYC).", "RPBE relaxation and search for lower states, in our DFT code (108 atoms): 120 s on 32 vCPUs (AMD EPYC)."]}